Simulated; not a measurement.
{"material": "amorphous SiO₂/largely crystalline HfO₂ with an oxide layer of Zr, at 3.6×10¹⁴ cations/cm²", "family": "thinner and thicker dipole layers between amorphous silica and largely crystalline hafnia", "design": {"dopant": "Zr", "codopant": null, "share": 50, "cations": 4}, "added_cations_1e14_per_cm2": {"Zr": 3.63}, "method": "Learned potentials made this structure. NEP89 quenched the two films, and PET-MAD relaxed them, and then, with every mass set to 25 u, melted the middle of the stack at 5000 K, held it at 3200 K for 4.5 ps, cooled it to 1400 K in 9 ps and then to 100 K, and relaxed it. r²SCAN at 500 eV (PAW, Γ point, dipole correction) then relaxed it for up to 12 steps, towards 0.12 eV/Å. Atoms tagged 0 stayed where the potentials put them, and those tagged 2 moved as one body. The undoped stacks' and crystalline oxides' values were calculated beforehand in the DFT code, with the same PAW files. A threshold shift is the vacuum step of a blank, which is the same stack with a layer of HfO₂, less this stack's. The blank's layer has as many cations as this one. What HSE06 adds to the blank is taken from a blank with eight. No cell was tested for whether bonds still join the silica to the hafnia.", "check_against_measurements": "At this dose the method failed its check. With La, Al and Y, mean shifts from the blank were 0.165 V off, where predicting no shift gives 0.166, though the three came out in the measured order. From the stack with no layer, which wasn't the check's zero, they were 0.05 V off. The measured values were interpolated or scaled from other doses, and the other elements and quantities are unchecked at this one. No measured shift was compared for Zr.", "limits": "There is no silicon channel, gate metal or fixed charge, and the layer was put at the interface by hand. The potentials have no explicit long-range electrostatics. PET-MAD's energies favour large dipoles more than r²SCAN's do, so it probably exaggerates differences between layers. The slab's free faces can set its gap. The melt's height is fixed by an assumed volume for each oxide, which the added thickness mostly repeats.", "note": "This is one small glass. Its step scatters from glass to glass by 0.6 to 1.2 V, depending on the layer, so only the mean of many is a prediction. A state's shares are as the DFT code divides it among the atoms, and another division would give other shares.", "zero_of_the_shifts": "The blank only adds HfO₂ to HfO₂, which should shift nothing, yet its vacuum step lies 0.21 ± 0.05 V from that of the stack with no layer, for an unknown cause. So the zero of these shifts is unsure by about that much, and those from the blank were mostly more negative than the measured ones. This layer's mean shift is negative from the blank and positive from the stack with no layer, so the calculation doesn't show which way it moves a threshold.", "threshold_shift_of_all_cells_V": {"mean": -0.005, "standard_error": 0.066, "cells": 126, "mean_from_the_stack_with_no_layer": 0.207}, "r2SCAN": {"vacuum_step_hafnia_less_silica_eV": -1.317, "slab_gap_eV": 4.363, "highest_filled_state_shares": {"O": 0.95, "Si": 0.0, "Hf": 0.05, "Zr": 0.0}, "lowest_empty_state_shares": {"O": 0.33, "Si": 0.01, "Hf": 0.1, "Zr": 0.56}, "threshold_shift_V": -0.225, "largest_force_left_eV_per_angstrom": 0.112, "dopants": {"Zr": {"effective_coordination_number": 5.35, "oxygen_bond_angstrom": 2.07, "share_of_its_oxygens_on_Si": 0.37, "share_of_its_oxygens_on_Hf": 0.79}}, "Si_O_Si_bridges": 40, "oxygens_on_one_Si": 16, "O_O_bonds": 0}, "structure_from_the_learned_potentials": {"cell_angstrom": [10.5, 10.5, 28.0], "elements": "O Si Si Si O O O Si O O O O O O O Si O O Si Si O O Si O O Si O O Si O Si O Si O Si O O O Si O O O O O Si Si O O O Si O O O O Si O O Si O O O O O Si O Si O Si Si Si O O O O O Hf O Hf O O Hf Hf Hf Hf Hf O O O Hf O O O O Hf O Hf O O O O O O O O O O O O O Hf O Hf Hf O Hf Hf O O O O Hf Hf O O O Hf O O Hf O Hf Hf Hf O O O Hf O O O O Hf O O O Zr O O O Zr Zr O O O Zr O", "tags": "111010100110101011000100100011101000011111101111011010101000010100111010111121111111212121222221221212221222122122211111211122211122221122122121111111111111", "positions_angstrom": [[5.284, 6.896, 13.038], [6.564, 9.685, 10.426], [1.81, 9.022, 15.247], [6.634, 8.382, 7.493], [9.076, 1.93, 12.321], [3.826, 2.789, 8.808], [6.716, 8.389, 11.361], [9.465, 2.589, 8.261], [0.504, 2.255, 7.797], [4.852, 6.541, 15.672], [2.724, 9.899, 11.651], [0.215, 10.23, 7.754], [5.109, 10.357, 10.708], [9.564, 5.928, 6.073], [7.64, 0.378, 10.744], [0.152, 10.073, 6.119], [0.112, 4.24, 12.291], [6.853, 5.697, 11.17], [8.408, 1.641, 5.824], [4.251, 2.934, 7.268], [5.741, 6.997, 7.495], [4.576, 0.99, 13.092], [5.97, 5.375, 7.416], [7.142, 5.053, 6.352], [4.725, 4.203, 10.797], [5.689, 0.572, 6.086], [8.088, 7.968, 6.95], [10.138, 7.206, 8.384], [9.699, 3.204, 13.184], [2.328, 5.749, 12.556], [6.287, 4.4, 10.418], [8.391, 1.663, 7.459], [3.502, 3.267, 10.309], [6.766, 9.087, 8.935], [2.854, 0.858, 6.132], [1.548, 0.157, 5.46], [4.211, 0.313, 5.416], [1.248, 0.548, 9.944], [0.525, 7.54, 9.728], [2.219, 5.671, 15.355], [7.08, 3.03, 10.804], [0.325, 8.701, 14.672], [2.111, 4.048, 10.514], [4.683, 4.481, 6.969], [6.674, 6.964, 12.128], [3.957, 0.494, 11.65], [5.306, 4.123, 16.696], [9.336, 2.25, 9.811], [3.076, 2.492, 6.207], [4.548, 2.452, 13.925], [0.62, 6.143, 10.517], [6.43, 4.784, 8.852], [7.772, 6.992, 13.281], [9.149, 4.119, 7.864], [4.995, 5.666, 17.03], [2.651, 0.53, 7.742], [7.442, 5.661, 15.706], [9.586, 7.378, 6.85], [9.504, 0.503, 5.425], [8.792, 3.213, 5.425], [6.974, 1.133, 5.235], [3.384, 1.892, 11.12], [6.045, 9.573, 6.58], [8.225, 1.88, 10.924], [5.433, 1.809, 7.122], [8.686, 4.574, 6.37], [1.969, 8.349, 9.454], [1.574, 9.558, 10.538], [1.301, 5.055, 11.509], [1.196, 0.878, 8.376], [0.144, 8.755, 10.849], [10.424, 8.464, 5.953], [2.806, 8.379, 14.151], [2.514, 2.978, 16.832], [8.421, 2.497, 19.145], [6.906, 3.723, 15.122], [10.191, 1.233, 20.95], [3.132, 3.791, 18.656], [6.219, 5.861, 18.145], [7.517, 2.992, 16.944], [8.501, 1.218, 17.477], [10.109, 8.977, 18.573], [8.302, 6.426, 17.384], [6.792, 9.078, 18.597], [6.691, 5.012, 22.338], [1.579, 2.472, 19.129], [4.942, 8.964, 22.703], [4.943, 2.922, 19.103], [4.942, 7.596, 21.232], [5.394, 1.933, 15.242], [3.187, 3.761, 20.752], [6.691, 6.479, 20.944], [10.194, 3.761, 20.755], [10.19, 5.01, 22.341], [3.189, 1.232, 20.947], [1.742, 1.091, 17.36], [4.938, 3.714, 22.703], [1.444, 8.96, 22.704], [2.252, 8.302, 16.698], [10.19, 6.48, 20.948], [4.914, 8.314, 18.971], [1.443, 3.713, 22.715], [1.44, 0.903, 22.765], [8.441, 0.907, 22.764], [0.213, 2.584, 14.298], [8.437, 6.158, 22.762], [6.698, 3.759, 20.755], [4.942, 0.905, 22.757], [3.565, 5.697, 17.846], [4.941, 2.346, 21.231], [6.698, 9.009, 20.749], [1.572, 3.737, 15.246], [1.44, 7.595, 21.229], [1.44, 6.157, 22.762], [8.442, 7.597, 21.23], [3.472, 6.591, 13.953], [3.067, 3.038, 14.124], [1.185, 10.215, 18.703], [8.508, 10.253, 18.95], [3.502, 0.268, 17.808], [10.191, 10.257, 22.335], [3.048, 9.049, 18.589], [5.341, 9.075, 14.931], [8.612, 4.934, 18.643], [3.193, 6.481, 20.948], [6.693, 10.26, 22.334], [10.193, 9.009, 20.748], [8.177, 1.236, 15.328], [6.722, 3.836, 18.571], [8.356, 7.725, 19.102], [1.44, 2.348, 21.239], [8.443, 2.35, 21.236], [3.19, 10.256, 22.334], [8.446, 3.715, 22.713], [7.165, 8.058, 16.862], [1.692, 0.14, 15.541], [3.19, 5.009, 22.339], [6.694, 1.231, 20.944], [6.577, 0.191, 17.35], [4.943, 6.157, 22.765], [8.444, 8.963, 22.705], [10.285, 3.726, 18.542], [3.19, 9.008, 20.747], [1.438, 7.709, 19.073], [5.567, 3.667, 13.565], [9.579, 10.262, 14.803], [9.699, 10.079, 16.765], [10.107, 7.34, 17.227], [7.889, 9.338, 14.542], [6.656, 7.552, 14.846], [6.325, 0.158, 15.357], [0.193, 4.709, 16.675], [10.344, 2.099, 17.289], [8.451, 3.884, 13.909], [1.414, 6.326, 17.296], [1.394, 4.991, 18.856]]}, "structure_after_r2SCAN": {"cell_angstrom": [10.5, 10.5, 28.0], "elements": "O Si Si Si O O O Si O O O O O O O Si O O Si Si O O Si O O Si O O Si O Si O Si O Si O O O Si O O O O O Si Si O O O Si O O O O Si O O Si O O O O O Si O Si O Si Si Si O O O O O Hf O Hf O O Hf Hf Hf Hf Hf O O O Hf O O O O Hf O Hf O O O O O O O O O O O O O Hf O Hf Hf O Hf Hf O O O O Hf Hf O O O Hf O O Hf O Hf Hf Hf O O O Hf O O O O Hf O O O Zr O O O Zr Zr O O O Zr O", "tags": "111010100110101011000100100011101000011111101111011010101000010100111010111121111111212121222221221212221222122122211111211122211122221122122121111111111111", "positions_angstrom": [[5.285, 6.758, 13.097], [6.52, 9.65, 10.434], [1.923, 8.726, 15.365], [6.634, 8.382, 7.493], [9.061, 1.888, 12.293], [3.826, 2.789, 8.808], [6.657, 8.373, 11.417], [9.465, 2.589, 8.261], [0.504, 2.255, 7.797], [4.914, 6.239, 15.748], [2.678, 9.876, 11.67], [0.215, 10.23, 7.754], [5.042, 10.292, 10.647], [9.564, 5.928, 6.073], [7.571, 0.364, 10.759], [0.152, 10.073, 6.119], [0.062, 4.168, 12.234], [6.831, 5.699, 11.15], [8.408, 1.641, 5.824], [4.251, 2.934, 7.268], [5.741, 6.997, 7.495], [4.603, 0.872, 13.058], [5.97, 5.375, 7.416], [7.142, 5.053, 6.352], [4.717, 4.185, 10.805], [5.689, 0.572, 6.086], [8.088, 7.968, 6.95], [10.138, 7.206, 8.384], [9.751, 3.096, 13.178], [2.314, 5.597, 12.611], [6.276, 4.39, 10.413], [8.391, 1.663, 7.459], [3.495, 3.246, 10.311], [6.766, 9.087, 8.935], [2.854, 0.858, 6.132], [1.548, 0.157, 5.46], [4.211, 0.313, 5.416], [1.253, 0.544, 9.94], [0.526, 7.521, 9.732], [2.27, 5.406, 15.45], [7.072, 3.023, 10.794], [0.44, 8.334, 14.825], [2.099, 4.022, 10.495], [4.683, 4.481, 6.969], [6.643, 6.925, 12.158], [3.933, 0.449, 11.628], [5.388, 3.829, 16.771], [9.312, 2.213, 9.798], [3.076, 2.492, 6.207], [4.648, 2.265, 13.974], [0.635, 6.146, 10.56], [6.43, 4.784, 8.852], [7.762, 6.876, 13.292], [9.149, 4.119, 7.864], [5.063, 5.369, 17.115], [2.651, 0.53, 7.742], [7.519, 5.424, 15.79], [9.586, 7.378, 6.85], [9.504, 0.503, 5.425], [8.792, 3.213, 5.425], [6.974, 1.133, 5.235], [3.393, 1.871, 11.124], [6.045, 9.573, 6.58], [8.199, 1.854, 10.916], [5.433, 1.809, 7.122], [8.686, 4.574, 6.37], [1.97, 8.329, 9.46], [1.558, 9.546, 10.525], [1.277, 4.994, 11.516], [1.196, 0.878, 8.376], [0.12, 8.756, 10.819], [10.424, 8.464, 5.953], [2.922, 8.128, 14.247], [2.579, 2.666, 16.942], [8.489, 2.19, 19.238], [6.995, 3.498, 15.21], [10.265, 0.903, 21.054], [3.204, 3.478, 18.755], [6.292, 5.552, 18.231], [7.602, 2.697, 17.015], [8.597, 0.922, 17.583], [10.192, 8.672, 18.702], [8.385, 6.138, 17.492], [6.873, 8.789, 18.698], [6.765, 4.682, 22.443], [1.656, 2.152, 19.233], [5.016, 8.634, 22.807], [5.017, 2.618, 19.2], [5.016, 7.266, 21.337], [5.547, 1.675, 15.227], [3.26, 3.432, 20.857], [6.764, 6.15, 21.048], [10.268, 3.431, 20.86], [10.264, 4.681, 22.446], [3.262, 0.902, 21.052], [1.809, 0.776, 17.481], [5.012, 3.385, 22.808], [1.517, 8.631, 22.809], [2.362, 8.003, 16.808], [10.264, 6.15, 21.053], [4.998, 8.017, 19.066], [1.517, 3.384, 22.82], [1.514, 0.574, 22.87], [8.514, 0.577, 22.868], [0.333, 2.486, 14.229], [8.511, 5.829, 22.866], [6.772, 3.43, 20.86], [5.016, 0.575, 22.862], [3.638, 5.383, 17.937], [5.015, 2.016, 21.336], [6.772, 8.679, 20.854], [1.644, 3.481, 15.359], [1.514, 7.266, 21.334], [1.513, 5.827, 22.867], [8.515, 7.268, 21.335], [3.512, 6.322, 14.023], [3.179, 2.84, 14.26], [1.278, 9.903, 18.835], [8.59, 9.951, 19.064], [3.58, -0.036, 17.91], [10.265, 9.928, 22.44], [3.135, 8.748, 18.699], [5.425, 8.836, 15.078], [8.68, 4.631, 18.738], [3.266, 6.151, 21.052], [6.767, 9.931, 22.439], [10.267, 8.68, 20.853], [8.348, 0.913, 15.436], [6.797, 3.522, 18.658], [8.427, 7.418, 19.209], [1.514, 2.018, 21.343], [8.517, 2.02, 21.341], [3.264, 9.927, 22.439], [8.52, 3.385, 22.818], [7.245, 7.768, 16.981], [1.769, -0.158, 15.639], [3.264, 4.68, 22.444], [6.768, 0.902, 21.049], [6.672, -0.087, 17.451], [5.016, 5.828, 22.87], [8.518, 8.634, 22.81], [10.36, 3.435, 18.647], [3.264, 8.679, 20.852], [1.527, 7.393, 19.176], [5.637, 3.52, 13.662], [9.684, 9.883, 14.952], [9.83, 9.774, 16.916], [10.189, 7.049, 17.354], [7.978, 9.015, 14.714], [6.701, 7.284, 14.942], [6.454, -0.103, 15.466], [0.267, 4.43, 16.797], [10.429, 1.821, 17.378], [8.537, 3.707, 14.018], [1.49, 6.034, 17.412], [1.474, 4.683, 18.97]]}, "run_times": ["melt and quench of 2 cells with the learned potential PET-MAD, 64 runs (156 atoms): 1,876 to 5,556 s each on 4 vCPUs (AMD EPYC, Intel Xeon).", "r²SCAN relaxation, 128 runs (156 atoms): 100 to 693 s each on 16 vCPUs (AMD EPYC, Intel Xeon).", "HSE06 single point, 4 runs (156 atoms): 367 to 879 s each on 16 vCPUs (AMD EPYC, Intel Xeon)."]}